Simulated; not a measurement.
{"formula": "Fe3O2F4", "space_group": "C2", "property": "effective masses", "method": {"name": "r²SCAN+U without spin–orbit coupling or phonons, as the bare bands' conductivity masses, averaged over each edge's carriers at 300 K", "program": "The DFT code and BoltzTraP2 26.3.1"}, "notes": ["A carrier's mass is the harmonic mean over directions.", "The distance to the next band is the least at one k-point, among the states within 0.1 eV of the edge.", "A density-of-states mass is that of one band with both spins which would hold as many carriers.", "The moments are held in their order, which a real crystal may have lost at 300 K. Another order, even of nearly the same energy, can halve or double a heavy mass.", "Values are capped at 50 mₑ. A heavier mass is only rough, and the interpolation's noise can make it far too light.", "These masses can depend strongly on the U, and with the same U two codes differed by a quarter in one of our tests. Real carriers in such a crystal may hop as small polarons, which are left out.", "Coordinates of k are in the reciprocal axes of the conventional cell.", "The remaining notes are on the crystal's structure and ground state.", "In our tests on five chlorides and bromides, the gap in r²SCAN with a U was up to 1.5 eV too narrow. We have tested no fluoride, whose gap may be several eV too narrow.", "r²SCAN+U can choose the wrong magnetic order, or give one to a crystal that really has none."], "caution": "Some of these results are doubtful; see the notes after them.", "values": {"electron_mass_mₑ": "over 50", "electron_masses_by_direction_mₑ": {"along [101]": "over 50", "at 13° from [10−1]": "over 50", "along b": "over 50"}, "electron_density_of_states_mass_mₑ": 25, "effective_density_of_conduction_states_at_300_K_per_cm3": 3.2e+21, "conduction_bottom_at": "zone-boundary point k = (0.5, 0.5, −0.5)", "distance_to_the_next_conduction_band_of_its_spin_eV": 0.28, "distance_to_the_conduction_bottom_of_the_other_spin_eV": 0.17, "hole_mass_mₑ": 15, "hole_masses_by_direction_mₑ": {"along [101]": 5.2, "at 14° from [10−1]": "over 50", "along b": "over 50"}, "hole_density_of_states_mass_mₑ": 16, "effective_density_of_valence_states_at_300_K_per_cm3": 1.7e+21, "valence_top_at": "zone-boundary point k = (0.5, 0.5, −0.5)", "distance_to_the_next_valence_band_of_its_spin_eV": 0.25, "distance_to_the_valence_top_of_the_other_spin_eV": 1.21}, "structure": {"cell": {"a": 9.219, "b": 6.452, "c": 7.547, "beta": 114.46}, "sites": [["Fe", "2a", 0, 0, 0], ["Fe", "2b", 0, 0.0087, 0.5], ["Fe", "4c", 0.1554, 0.5023, 0.1595], ["Fe", "4c", 0.168, 0.4661, 0.6676], ["O", "2a", 0, 0.2938, 0], ["O", "2a", 0, 0.7016, 0], ["O", "4c", 0.1706, 0.172, 0.6661], ["F", "4c", 0.0686, 0.487, 0.3612], ["F", "4c", 0.0893, 0.9858, 0.2956], ["F", "4c", 0.1655, 0.7796, 0.6622], ["F", "4c", 0.2271, 0.9913, 0.0222]], "relaxed_in": "r²SCAN+U (U = 2.5 eV on Fe)", "starting_structure": "a calculated one from the Materials Project"}, "ground_state": {"method": "r²SCAN+U", "program": "dft", "energy_above_hull_meV_per_atom": 36, "magnetic_order": "ferrimagnetic"}, "notes_on_the_results": {"notes": ["Electrons, whose edge lies at the zone-boundary point k = (0.5, 0.5, −0.5): 62 mₑ along [101], 1800 at 13° from [10−1] and 5300 along b, with a harmonic mean of 180. Their density-of-states mass, that of one band with both spins which would hold as many carriers as all their valleys do, is 25.2 mₑ. At the edge's own wavevector, the next band of its spin lies 0.30 eV higher. Among the states within 0.1 eV of the edge, that vertical distance falls to about 0.28 eV. The other spin's edge lies about 0.17 eV higher.", "Holes, whose edge lies at the zone-boundary point k = (0.5, 0.5, −0.5): 5.25 mₑ along [101], 200 at 14° from [10−1] and 6100 along b, with a harmonic mean of 15.3. Their density-of-states mass, that of one band with both spins which would hold as many carriers as all their valleys do, is 16.4 mₑ. At the edge's own wavevector, the next band of its spin lies 0.42 eV lower. Among the states within 0.1 eV of the edge, that vertical distance falls to about 0.25 eV. The other spin's edge lies about 1.21 eV lower."], "on_the_method": {"known_error": "We have no test on magnets or on bands as narrow as its electrons' and holes', whose masses depend strongly on the functional and the U, and whose real carriers often hop as small polarons."}}, "run_times": {"this_property": ["r²SCAN+U single point with band energies, 4 runs (18 atoms, 196 k-points, spin-polarised): from 43 s (bands at 78 k-points) to 2.8 min (bands at 320 k-points) on 16 vCPUs, summing to 6.5 min.", "BoltzTraP2, band interpolation and Boltzmann transport (18 atoms, 10 bands, 336 irreducible k-points): 7 s on 4 vCPUs (AMD EPYC).", "Together these used 1.8 vCPU-hours."]}}